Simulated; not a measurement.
{"formula": "Sr2CrN3", "space_group": "P-1", "property": "band gap under pressure", "method": {"name": "r²SCAN, from cells of slightly less and more volume with the shape and atoms relaxed, at 0 K", "program": "dft", "known_error": "In our tests of r²SCAN on nine mostly stiff crystals without moments, the gap's dE/d ln V was on average 1.0 eV from the measured one and its dE/dP 7 meV per GPa, though a soft crystal's error per GPa can be many times that."}, "values": {"gap_slope_with_pressure_meV_per_GPa": -11.1, "gap_slope_with_log_volume_eV": 1.06, "least_direct_gap_slope_with_log_volume_eV": 1.02, "hydrostatic_bulk_modulus_GPa": 94.8}, "structure": {"cell": {"a": 5.717, "b": 5.952, "c": 6.644, "alpha": 72.94, "beta": 67.99, "gamma": 64.38}, "sites": [["Sr", "2i", 0.084, 0.1851, 0.1699], ["Sr", "2i", 0.3417, 0.557, 0.3031], ["Cr", "2i", 0.3617, 0.0575, 0.6819], ["N", "2i", 0.1327, 0.3541, 0.7372], ["N", "2i", 0.3089, 0.9162, 0.4923], ["N", "2i", 0.4004, 0.8377, 0.909]], "relaxed_in": "r²SCAN", "starting_structure": "a measured one from the Crystallography Open Database"}, "ground_state": {"method": "r²SCAN", "program": "dft", "energy_above_hull_meV_per_atom": 0, "band_gap_eV": 0.93, "magnetic_order": "none"}, "notes_on_the_results": {"notes": ["With 2% less and more volume (steps of 0.02 in ln V), and the shape and atoms relaxed, the pressure changes by +1.99 and −1.80 GPa, which is a bulk modulus of 94.8 GPa. Each 1% of volume changes a by 0.52%, b by 0.34% and c by 0.28%, and the angles too.", "The r²SCAN gap changes by −21 meV when squeezed and by +21 meV when stretched, so dE/d ln V is 1.06 eV and dE/dP is −11.1 meV per GPa.", "The least direct gap changes by −21 meV when squeezed and by +20 meV when stretched, so its dE/d ln V is 1.02 eV and its dE/dP is −10.7 meV per GPa.", "The remaining notes are on the crystal's structure and ground state.", "At its size, the gap in r²SCAN is typically 20 to 40% too narrow, by our tests, and can be under half the real one."]}, "run_times": {"this_property": ["r²SCAN relaxation in a fixed cell, 9 runs (12 atoms, 210 k-points): from 21 s (4 steps) to 1.8 min (8 steps) on 16 vCPUs, summing to 7.7 min.", "r²SCAN single point with band energies, 3 runs (12 atoms, bands at 101 k-points): from 6 s to 14 s (both of those: 120 k-points) on 16 vCPUs, summing to 28 s.", "Together these used 2.2 vCPU-hours."]}}